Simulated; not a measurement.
{"formula": "Na4Fe2O5", "space_group": "P2_1/c", "property": "band gap", "method": {"name": "HSE06, without phonons or spin–orbit coupling", "program": "dft", "known_error": "In our tests on 44 magnetic insulators of 3d metals, HSE06 missed the measured gap, mostly an edge of absorption, by 0.7 eV on average, and was usually too wide."}, "notes": ["Excitations within a partly filled d shell can absorb light far below this gap.", "Coordinates of k are in the reciprocal axes of the conventional cell.", "The remaining notes are on the crystal's structure and ground state.", "r²SCAN+U can choose the wrong magnetic order, or give one to a crystal that really has none."], "values": {"band_gap_eV": 3.71, "gap_type": "indirect", "valence_top_at": "zone-boundary point k = (0, 0.5, 0)", "conduction_bottom_at": "Γ", "least_direct_gap_eV": 3.97, "least_direct_gap_at": "Γ", "sizes_of_the_largest_moments_within_atomic_spheres_μB": {"Fe": 3.69, "O": 0.23}}, "structure": {"cell": {"a": 9.084, "b": 5.669, "c": 12.959, "beta": 118.18}, "sites": [["Na", "4e", 0.1064, 0.1142, 0.1239], ["Na", "4e", 0.2006, 0.5924, 0.0382], ["Na", "4e", 0.3038, 0.0732, 0.9647], ["Na", "4e", 0.3717, 0.6196, 0.8669], ["Fe", "4e", 0.0416, 0.6144, 0.1987], ["Fe", "4e", 0.4557, 0.1589, 0.797], ["O", "4e", 0.0513, 0.2398, 0.9447], ["O", "4e", 0.0807, 0.6697, 0.8213], ["O", "4e", 0.2573, 0.5123, 0.241], ["O", "4e", 0.3903, 0.0645, 0.2025], ["O", "4e", 0.4676, 0.7396, 0.0519]], "relaxed_in": "r²SCAN+U (U = 2.5 eV on Fe)", "starting_structure": "a measured one from the Crystallography Open Database"}, "ground_state": {"method": "r²SCAN+U", "program": "dft", "energy_above_hull_meV_per_atom": 9, "band_gap_eV": 2.77, "magnetic_order": "antiferromagnetic"}, "run_times": {"this_property": ["HSE06 single point with band energies (44 atoms, 12 k-points, bands at 6 k-points, spin-polarised): 68 s on 32 vCPUs (AMD EPYC)."]}}